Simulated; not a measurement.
{"property": "capture of carriers at a defect's level", "host": "β-Si₃N₄", "formula": "Si3N4", "space_group": "P6_3/m", "defect": "Al on a site of Si next to Al on a site of Si", "symbol": "Al_Si–Al_Si", "level": "(-1/-2)", "series": ["Capture at the levels of Al_Si–Al_Si in β-Si₃N₄", "Capture at the (-1/-2) level of Al_Si in β-Si₃N₄, alone and with a neighbouring defect"], "method": "Every value is calculated by DFT, and not measured, in our plane-wave PAW DFT code. Each is under its method's name: the screened hybrid HSE06; DD-r²SCAN, which is r²SCAN with a share of 1/ε∞ = 0.248 of unscreened exact exchange; the middle-range hybrid HISS; or plain r²SCAN, whose gap is too narrow. The cell has 168 sites, on r²SCAN's lattice, with one mean-value k-point and smooth cutoffs centred on 480 eV (HSE06 and HISS) and 510 eV (DD-r²SCAN and r²SCAN). Each charge's start came from a search of many sites, shapes and spins in r²SCAN and HSE06, on an earlier build. HSE06 relaxed those starts. To find two states that a downhill path joins, one charge's structure is then given the other charge and relaxed. Each method relaxed both states at those spins, and followed each along the line through the minima, with closed shells kept unpolarised. Lower electronic states were searched for at both minima's structures, and not at the other points. The points take a looser SCF tolerance than the default, which moved a test's energy by under 0.2 meV. Where the carrier leaves its orbital on the defect, the difference of the two curves is extended as a straight line. Levels have Kumagai and Oba's correction (Phys. Rev. B 89, 195205), and count from that method's own band edges. The ions beyond the cell are added, as a second vibration that a point charge displaces, to the relaxation energies, Huang–Rhys factors, light, barriers and cross-sections. Cross-sections follow Alkauskas, Yan and Van de Walle (Phys. Rev. B 90, 075202), on each method's anharmonic curves. All take HSE06's electron–phonon coupling with the bands within 26 meV of the edge, uncorrected for the cell's charge, and a point charge's Sommerfeld factor at HSE06's harmonic mean mass. That analysis is by our own code. There is no spin–orbit coupling, dispersion term, vibrational entropy or narrowing of the gap by vibrations.", "lab_check": {"result": "This kind missed most of the marks that were set before it was compared with measurements. Only its levels passed. The figures are HSE06's, mostly for Si, Ge and GaN, and no gate oxide or silicon nitride was checked.", "levels": "Passed in HSE06 and DD-r²SCAN, and missed in the other two. 55 of 57 were found, and missed by 0.13 eV on average (10% of the gap), and by up to 0.67. DD-r²SCAN's missed by 0.13, HISS's by 0.18 and r²SCAN's by 0.28. Differences within a host missed by 0.14 eV, which is 90% of their mean size, though those over 0.2 eV had the right sign in 93% of pairs. The only three in oxides (Ga₂O₃ and ZnO) were all about 0.4 eV too shallow (34 to 71% of their depth). HSE06's gaps of GaN and AlN are 8% too narrow, and the other hybrids' 5 to 16% too wide. Oxides' gaps may be further off.", "relaxation_energies": "Missed. 20 were too large by 0.17 eV on average (53% of the measured mean), as an offset and not a factor, and the other hybrids' were larger still. In GaN about 0.07 eV of that comes from how the measured ones are defined. Changes within a host were good to 28%, and those over 0.1 eV had the right sign in 96% of pairs. Ten phonon energies were 37% too low, largely as they leave out the ions beyond the cell.", "light": "Missed. All 16 energies were too low, by 0.45 eV on average (17%; DD-r²SCAN's missed by 12% and HISS's by 11%) and by up to 1.3 in ZnO, though changes over 0.2 eV within a host all had the right sign. Ten widths in GaN were within 11% on average, but their order was unreliable.", "cross_sections": "Missed badly. 30 of 44 got a value. The 16 that release under three times their relaxation energy were off by a median factor of 10, and by up to 10⁵. The other 14 were off by a median factor of about 6,000, and by up to 10¹⁰ or more, nearly all too low, as were all 7 at attractive centres.", "barriers": "Missed. The cross-sections' own had a value for only 11, which missed by 0.02 eV on average, or as much as their size. Of the 16 classical barriers on the curves, 8 were under 0.1 eV, and the rest were 0.12 to 2.3 eV. So a high barrier or a small cross-section here doesn't show that the real capture is slow."}, "known_error": "A random sample, of 69 levels of 25 defects, was repeated in HSE06 in a cell about twice as large, at one k-point. In gaps over 2 eV the levels moved by 0.3% of the gap on average, the relaxation energies by 1.5% of their mean and the barriers by 5% of theirs. In narrower gaps those were 1.3%, 7% and 27%, the last mostly in a few cases. Cross-sections typically moved under twofold, but at worst by over 10⁵ (in Ge). By the later, fuller set of those repeats, about one in nine distances between the minima, and one in seven Huang–Rhys factors, moved by 10% or more. Searching 26 crossings in all coordinates changed their barriers by about 20% of their mean, and lowered 5 by over 0.1 eV. In a small cell, VASP's HSE06 repeated 172 sums of the two relaxation energies to 0.3% of their mean in the wider gaps, and to 0.5% in the narrower. In one more it ended in another electronic state, and was 55% higher. A barrier that rests on an extended curve is rough. Searching 61 defects again, with three times the random moves, found a lower state at 7 of their 183 stable charges (4%).", "definitions": "Q is the mass-weighted distance along the straight line from the higher charge's minimum (x = 0) to the lower's (x = 1). A charge's relaxation energy is its energy at the other's structure above its own minimum. Its phonon energy is from the cell's curvature along Q about that minimum, and its Huang–Rhys factor counts the phonons in its relaxation. A barrier on the curves is the least classical energy at which the two states meet, with the carrier at its band's edge. Tunnelling or a crossing off the line can make a real activation energy far lower, and a repulsive centre's field adds to it. Marcus's is (released − λ)²/4λ, for the mean relaxation energy λ, where the two are within twofold. A capture is inverted if it releases more than the final charge's relaxation energy. Light's energies are vertical ones, between the level and that band's edge. They're given where they lie in the gap and both charges keep the carrier on the defect, and don't show that it glows. A width is at half height, for a Gaussian. It takes one vibration along the line for all those in the cell, and so is narrower than they would give wherever soft and stiff ones both take part. A cross-section is for direct capture by many phonons alone, into one final structure, and is the coefficient over √(3kT/m), with the density-of-states mass. It leaves out capture through excited or hydrogen-like states, other vibrations, Auger capture and light, so a real one can be far larger. The carrier is taken to be in its band, though many oxides trap holes by themselves. A host's atom between the sites, with an empty site beside it, has sometimes just swung aside by about 1 Å, with its bonds whole. A small v is a vacancy.", "notes_with_values_in_HSE06_unless_they_name_another_method": ["Some of these results are doubtful; see the notes after them."], "band_gap_eV": {"HSE06": 5.77, "DD-r²SCAN": 6.95, "HISS": 6.62, "r²SCAN": 4.99}, "level_above_valence_band_eV": {"HSE06": 1.6, "DD-r²SCAN": 2.21, "HISS": 2.11, "r²SCAN": 1.09}, "distance_between_the_minima_u½Å": {"HSE06": 1.09, "DD-r²SCAN": 1.12, "HISS": 1.13, "r²SCAN": 1.01}, "longest_move_of_an_atom_Å": {"HSE06": 0.1, "DD-r²SCAN": 0.1, "HISS": 0.11, "r²SCAN": 0.1}, "part_of_each_relaxation_energy_from_ions_beyond_the_cell_eV": 0.21, "states": [{"charge": -1, "net_spin_μB": 1, "structure_in_HSE06": "One Al lies on a 4-fold site of Si, with 4 N at 1.82 to 1.87 Å. One Al lies on a 4-fold site of Si, with 4 N at 1.82 to 1.87 Å. Those two atoms are 3.16 Å apart.", "relaxation_is_a_rough_one_from_an_extended_curve_in": "r²SCAN", "relaxation_energy_eV": {"HSE06": 0.79, "DD-r²SCAN": 0.91, "HISS": 0.96, "r²SCAN": 0.59}, "phonon_energy_meV": {"HSE06": 64, "DD-r²SCAN": 67, "HISS": 69, "r²SCAN": 61}, "Huang_Rhys_factor": {"HSE06": 11.0, "DD-r²SCAN": 12.0, "HISS": 13.0, "r²SCAN": 7.9}}, {"charge": -2, "net_spin_μB": 0, "structure_in_HSE06": "One Al lies on a 4-fold site of Si, with 4 N at 1.78 to 1.85 Å. One Al lies on a 4-fold site of Si, with 4 N at 1.78 to 1.84 Å. Those two atoms are 3.01 Å apart.", "relaxation_energy_eV": {"HSE06": 0.92, "DD-r²SCAN": 1.01, "HISS": 1.04, "r²SCAN": 0.81}, "phonon_energy_meV": {"HSE06": 74, "DD-r²SCAN": 76, "HISS": 78, "r²SCAN": 73}, "Huang_Rhys_factor": {"HSE06": 11.0, "DD-r²SCAN": 12.0, "HISS": 12.0, "r²SCAN": 9.9}}], "electron_capture": {"reaction": "Al_Si–Al_Si(-1) + e⁻ → Al_Si–Al_Si(-2)", "centre": "repulsive", "energy_released_eV": {"HSE06": 4.17, "DD-r²SCAN": 4.74, "HISS": 4.51, "r²SCAN": 3.9}, "barrier_on_the_curves_eV": {"HSE06": "over 2.5", "DD-r²SCAN": "over 2.5", "HISS": "over 2.5"}, "Marcus's_barrier_eV": {"HSE06": "over 2.5", "DD-r²SCAN": "over 2.5", "HISS": "over 2.5", "r²SCAN": "over 2.5"}, "emitted_light_eV": {"HSE06": 3.24, "DD-r²SCAN": 3.73, "HISS": 3.47, "r²SCAN": 3.09}, "its_width_at_0_K_eV": {"HSE06": 0.66, "DD-r²SCAN": 0.69, "HISS": 0.7, "r²SCAN": 0.64}, "absorbed_light_that_frees_the_carrier_eV": {"HSE06": 4.95, "DD-r²SCAN": 5.64, "HISS": 5.47}, "doubts_on_the_cross_section": "In HSE06 the capture releases over three times its relaxation energy, where one vibration gives far too little, and other routes usually take over. The coupling along the line is very weak, as it is where symmetry forbids it, so other vibrations, or a band just past the edge, may carry the capture.", "direct_multiphonon_cross_section_at_300_K_cm²": {"HSE06": "under 1e-24", "DD-r²SCAN": "under 1e-24", "HISS": "under 1e-24", "r²SCAN": "under 1e-24"}, "in_HSE06": {"coupling_eV_per_u½Å": 0.0001, "coupling_taken_at": "Al_Si–Al_Si(-2)", "Sommerfeld_factor_at_300_K": 0.0019}}, "hole_capture": {"reaction": "Al_Si–Al_Si(-2) + h⁺ → Al_Si–Al_Si(-1)", "centre": "attractive", "energy_released_eV": {"HSE06": 1.6, "DD-r²SCAN": 2.21, "HISS": 2.11, "r²SCAN": 1.09}, "barrier_rests_on_an_extended_curve_in": "HSE06, DD-r²SCAN, HISS and r²SCAN", "Marcus's_barrier_eV": {"HSE06": 0.16, "DD-r²SCAN": 0.41, "HISS": 0.31, "r²SCAN": 0.05}, "emitted_light_eV": {"HSE06": 0.81, "DD-r²SCAN": 1.31, "HISS": 1.15}, "its_width_at_0_K_eV": {"HSE06": 0.56, "DD-r²SCAN": 0.62, "HISS": 0.65}, "absorbed_light_that_frees_the_carrier_eV": {"HSE06": 2.52, "DD-r²SCAN": 3.22, "HISS": 3.16, "r²SCAN": 1.9}, "doubts_on_the_cross_section": "An attractive centre often captures much faster through its hydrogen-like states.", "direct_multiphonon_cross_section_at_300_K_cm²": {"HSE06": 6.1e-15, "DD-r²SCAN": 1.4e-16, "HISS": 6.6e-16, "r²SCAN": 3.9e-14}, "its_range_among_the_hybrids_in_decades": 1.6, "in_HSE06": {"coupling_eV_per_u½Å": 0.047, "coupling_taken_at": "Al_Si–Al_Si(-1)", "Sommerfeld_factor_at_300_K": 41.0, "coefficient_at_300_K_cm³_per_s": 7e-08, "cross_section_cm²": {"150 K": 1e-14, "450 K": 5.5e-15}, "its_activation_energy_near_300_K_eV": -0.01}}, "agreement_between_methods": {"the_level_lies": {"in the gap's lower half": "HSE06, DD-r²SCAN, HISS and r²SCAN"}, "the_lower_barrier_on_the_curves_is": {"the hole's": "HSE06, DD-r²SCAN, HISS and r²SCAN"}, "the_electron's_capture_is": {"inverted": "HSE06, DD-r²SCAN, HISS and r²SCAN"}, "the_hole's_capture_is": {"inverted": "HSE06, DD-r²SCAN, HISS and r²SCAN"}, "range_of_λ_among_the_hybrids_as_percent_of_its_mean": 16}, "atoms_in_HSE06": {"orbital_that_takes_the_carrier": "By Löwdin's projections at x = 0.5 and one k-point, which can make like atoms differ, it has 64% on N7 (mostly p), 8% on N9 (mostly p) and 8% on N10 (mostly p), and 3% on the half of the atoms that is furthest from the defect.", "bonds_and_near_distances_that_change_most_Å_from_-1_to_-2": ["Si1–N7 1.733 → 1.638", "N7–Al1 1.868 → 1.780", "N7–Al2 1.870 → 1.783", "Si1–N8 1.726 → 1.758", "Si1–N12 1.725 → 1.756", "Si1–N11 1.725 → 1.755"], "columns": "atom | place at x = 0, in Å from the defect's middle | move to x = 1, in Å | moments at x = 0 and 1, in μB | Bader charges likewise", "nearest_atoms": ["Al1 | -0.60 1.46 0.00 | 0.08 -0.04 0.00 | 0.03 0.00 | 2.51 2.51", "Al2 | 0.60 -1.46 0.00 | 0.00 0.09 0.00 | 0.03 0.00 | 2.51 2.51", "N1 | -0.57 2.41 1.55 | -0.01 -0.01 0.01 | 0.01 0.00 | -2.40 -2.41", "N2 | -0.57 2.41 -1.55 | -0.01 -0.01 -0.01 | 0.01 0.00 | -2.40 -2.41", "N3 | 2.29 -2.14 0.00 | -0.01 -0.01 0.00 | 0.00 0.00 | -2.41 -2.41", "N4 | -2.01 0.31 0.00 | 0.00 0.01 0.00 | 0.00 0.00 | -2.41 -2.41", "N5 | -0.24 -1.91 1.54 | 0.01 0.01 0.00 | 0.01 0.00 | -2.41 -2.41", "N6 | -0.24 -1.91 -1.54 | 0.01 0.01 0.00 | 0.01 0.00 | -2.41 -2.41", "N7 | 0.93 0.38 0.00 | 0.00 0.00 0.00 | 0.65 0.00 | -1.80 -2.41", "Si1 | 2.51 1.07 0.00 | -0.08 -0.05 0.00 | 0.04 0.00 | 3.19 3.19", "N8 | 2.29 2.79 0.00 | 0.00 -0.01 0.00 | 0.00 0.00 | -2.40 -2.40", "N9 | 0.83 0.34 2.84 | 0.00 0.00 0.10 | 0.07 0.00 | -2.34 -2.39", "N10 | 0.83 0.34 -2.84 | 0.00 0.00 -0.10 | 0.07 0.00 | -2.34 -2.39", "N11 | 3.30 0.59 1.46 | 0.00 0.00 0.00 | 0.01 0.00 | -2.39 -2.40", "N12 | 3.30 0.59 -1.46 | 0.00 0.00 0.00 | 0.01 0.00 | -2.39 -2.40"]}, "curves_in_HSE06": {"columns": "x | Q in u½Å | the cell's energy in eV above its own minimum, of Al_Si–Al_Si(-1) | of Al_Si–Al_Si(-2). Brackets mark a point that the curve leaves out, as one charge's electrons are changing their state there or before it, and a dash one that wasn't obtained.", "points": ["-2.18 | -2.38 | 2.586 | 6.248", "-1.58 | -1.72 | 1.389 | 4.274", "-1.02 | -1.11 | 0.592 | 2.722", "-0.49 | -0.53 | 0.138 | 1.530", "0.00 | 0.00 | 0.000 | 0.717", "0.25 | 0.27 | 0.037 | 0.410", "0.50 | 0.54 | 0.149 | 0.185", "0.75 | 0.82 | 0.333 | 0.047", "1.00 | 1.09 | 0.584 | 0.000", "1.43 | 1.56 | (1.066) | 0.149", "1.86 | 2.03 | – | 0.613", "2.29 | 2.50 | – | 1.414", "2.72 | 2.97 | – | 2.617"]}, "host_crystal": {"primitive_cell_Å": ["0.0000 0.0000 -2.9061", "3.8027 -6.5865 0.0000", "-7.6055 0.0000 0.0000"], "supercell_matrix": [[0, 2, 1], [0, 1, -1], [-4, -1, 0]], "nearest_image_Å": 13.2, "means_over_directions_in_r²SCAN": {"optical_permittivity": 4.02, "static_permittivity": 7.75, "mean_longitudinal_optical_phonon_meV": 130}, "masses_of_one_band_and_valley_in_HSE06": {"electron": {"density_of_states": 0.71, "harmonic_mean": 0.47}, "hole": {"density_of_states": 1.0, "harmonic_mean": 0.96}}}, "notes_on_the_results": {"notes_with_values_in_HSE06_unless_they_name_another_method": ["In the search for starts this pair at -2 lay above its separated parts at every Fermi level, so there it isn't bound, and would last only while they can't move."]}, "run_times": ["HSE06 relaxation and search for lower electronic states in our DFT code, 3 runs (168 atoms): 17 to 29 s each on one H100.", "HSE06 in our DFT code: both charges' relaxations, the points of both curves, and the searches for lower electronic states (168 atoms): 136 s on one H100.", "HSE06 relaxation of the perfect supercell, and band edges in the primitive cell, in our DFT code (168 atoms): 27 s on one H200.", "HSE06 electron–phonon couplings with the band edges in our DFT code (168 atoms): 106 s on one H100.", "DD-r²SCAN in our DFT code: both charges' relaxations, the points of both curves, and the searches for lower electronic states (168 atoms): 141 s on one H100.", "DD-r²SCAN relaxation of the perfect supercell, and band edges in the primitive cell, in our DFT code (168 atoms): 17 s on one H200.", "HISS in our DFT code: both charges' relaxations, the points of both curves, and the searches for lower electronic states (168 atoms): 184 s on one H100.", "HISS relaxation of the perfect supercell, and band edges in the primitive cell, in our DFT code (168 atoms): 37 s on one H200.", "r²SCAN in our DFT code: both charges' relaxations, the points of both curves, and the searches for lower electronic states (168 atoms): 487 s on 32 vCPUs (AMD EPYC 9755).", "r²SCAN relaxation of the perfect supercell, and band edges in the primitive cell, in our DFT code (168 atoms): 12 s on 32 vCPUs (AMD EPYC)."]}